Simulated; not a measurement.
{"formula": "Ba3Fe2MoO9", "space_group": "P-3m1", "property": "relaxed structure and formation energy", "method": {"name": "r²SCAN+U (U = 2.5 eV on Fe and 2.7 eV on Mo)", "program": "dft", "known_error": "On oxides and halides with a U in our tests, it missed measured formation enthalpies by 0.03 eV per atom and volumes by 1% on average. Its competing phases and elements may have used any of our builds. Put on one zero, their energies agreed within 0.13 meV per atom in nine of ten, but about one magnetic run in fifty ended in another state."}, "notes": ["A learned potential took the relaxation's first steps, and DFT finished it. No distortion of lower symmetry was looked for, except any that an order of spins or orbitals brings, so the crystal may be unstable against one.", "The hull is built from a list of measured and predicted phases of these elements, in the same method. Most of those were relaxed by a learned potential and then loosely by DFT, which in a few left the potential's cell as it was.", "The energies of the metals with a U, and of O₂, F₂ and Cl₂, each have a shift that is fitted to measured formation enthalpies.", "A label such as Ba1 counts that element's sites, in the structure's order.", "The formation energy is relative to bcc Ba, Fe's fitted energy, Mo's fitted energy and O₂'s fitted energy.", "Our list of phases has no other structure of this formula, so none was compared.", "In our tests on oxides, the gap in r²SCAN with a U missed measured ones by 0.5 eV on average, and was about as often too wide as too narrow.", "r²SCAN+U can choose the wrong magnetic order, or give one to a crystal that really has none."], "values": {"formation_energy_eV_per_atom": -2.51, "energy_above_hull_meV_per_atom": 0, "band_gap_eV": 2.41, "gap_is_direct": false, "least_direct_gap_eV": 2.52, "density_g_per_cm3": 6.41, "volume_Å3_per_atom": 13.18, "magnetic_order": "antiferromagnetic", "kind_of_order_is_decided_in_this_method": true, "net_moment_μB_per_formula_unit": 0.0, "dimensions_of_bonding": 3, "is_polar": false, "nearest_neighbours_Å": {"Mo–O": 1.93, "Fe–O": 1.94, "Ba–O": 2.84}, "neighbours": {"Ba1": "12 O (6 at 2.85 and 6 at 2.87 Å) [BaO₁₂ cuboctahedron]", "Ba2": "12 O (3 at 2.84, 6 at 2.85 and 3 at 2.87 Å) [BaO₁₂ cuboctahedron]", "Fe": "6 O (3 at 1.94 and 3 at 2.19 Å) [FeO₆ octahedron, uneven bonds, angles 85 to 94°]", "Mo": "6 O at 1.93 Å [MoO₆ octahedron]", "O1": "2 Fe at 1.94 Å (180° apart) and 4 Ba (2 at 2.84 and 2 at 2.85 Å)", "O2": "1 Mo at 1.93 Å, 1 Fe at 2.19 Å (Mo–O–Fe 177°) and 4 Ba (2 at 2.85 and 2 at 2.87 Å)"}, "shortest_distances_of_other_pairs_Å": {"Ba–Fe": 3.35, "Ba–Mo": 3.5, "Fe–Fe": 3.89}, "lowest_mixture_of_other_formulas": [{"formula": "Ba2MoO5", "space_group": "Pna2_1", "share_of_atoms": 0.533, "formation_energy_eV_per_atom": -2.771, "structure_is_by_analogy": true}, {"formula": "BaFe2O4", "space_group": "Cmc2_1", "share_of_atoms": 0.467, "formation_energy_eV_per_atom": -2.172, "structure_is_from": "the Materials Project"}], "energy_above_that_mixture_meV_per_atom": -18}, "structure": {"cell": {"a": 5.706, "c": 7.012}, "sites": [["Ba", "1a", 0, 0, 0], ["Ba", "2d", "1/3", "2/3", 0.3296], ["Fe", "2d", "1/3", "2/3", 0.8525], ["Mo", "1b", 0, 0, 0.5], ["O", "3e", 0.5, 0, 0], ["O", "6i", 0.1598, 0.8402, 0.658]], "relaxed_in": "r²SCAN+U (U = 2.5 eV on Fe and 2.7 eV on Mo)", "before_relaxation": {"source": "a calculated one from the Alexandria database", "space_group": "P-3m1", "cell": {"a": 5.782, "c": 7.102}, "sites": [["Ba", "1a", 0, 0, 0], ["Ba", "2d", "1/3", "2/3", 0.3253], ["Fe", "2d", "1/3", "2/3", 0.8488], ["Mo", "1b", 0, 0, 0.5], ["O", "3e", 0.5, 0, 0], ["O", "6i", 0.1607, 0.8393, 0.6585]]}}, "notes_on_the_results": {"notes": ["Through its 12 O, Ba1 shares faces with 6 Ba, 6 Fe and 2 Mo, and corners with 12 Ba. Through its 12 O, Ba2 shares faces with 6 Ba, 5 Fe and 3 Mo, and corners with 12 Ba. Through its 6 O, Fe shares faces with 8 Ba, and corners with 3 Fe (Fe–O–Fe 180°) and 3 Mo. Through its 6 O, Mo shares faces with 8 Ba, and corners with 6 Fe.", "The relaxed crystal is itself among the listed phases, one from Alexandria.", "Occupations of the d shells' natural orbitals, out of 1 for each spin, with U = 2.5 eV on Fe and 2.7 eV on Mo: Fe, majority 1.00 × 3, 0.99 × 2 and minority 0.26 × 2, 0.11 × 3; Mo, 0.41 × 2, 0.39 × 3 in both spins.", "The band gap is indirect, from A to L. The least direct gap lies at A."]}, "run_times": {"relaxation_and_ground_state": ["The learned potential PET-OMat, first guess at the structure, which DFT may not use (15 atoms): 10 s on 4 vCPUs (AMD EPYC).", "r²SCAN+U single point, 7 runs: from 12 s (15 atoms, 4×4×4 k-mesh, spin-polarised, light settings) to 28 s (30 atoms, 32 k-points, spin-polarised, light settings) on 4 vCPUs (AMD EPYC), summing to 2.3 min.", "r²SCAN+U single point, 6 runs (spin-polarised): from 12 s to 15 s (both of those: 15 atoms, 243 k-points) on 16 vCPUs (AMD EPYC), summing to 83 s.", "r²SCAN+U relaxation, 2 runs (15 atoms, 4×4×4 k-mesh, spin-polarised): 10 s (5 steps) and 15 s (7 steps) on 16 vCPUs (AMD EPYC).", "r²SCAN+U single point with band energies, 4 runs (15 atoms, 243 k-points, spin-polarised): from 17 s (bands at 18 k-points) to 27 s (bands at 39 k-points) on 16 vCPUs (AMD EPYC), summing to 85 s.", "Together these used 61 vCPU-minutes."]}}